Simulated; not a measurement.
{"formula": "SrO", "space_group": "Fm-3m", "property": "the elastic constants, and the bulk, shear and Young's moduli", "method": {"name": "small strains, starting from the crystal as relaxed in vdW-DF3-opt2", "program": "VASP 6.6.1", "run_in": "vdW-DF3-opt2", "as_run": ["VASP strained the relaxed crystal, in vdW-DF3-opt2."], "in_general": "The cell is strained slightly along each independent direction, its atoms are relaxed, and the elastic constants are read from the stresses, in the ground state's own method and magnetic order. The moduli are Hill's means for a dense polycrystal at 0 K. They say how a perfect crystal gives at first, and nothing of when it yields or breaks. Our DFT code, VASP or ABINIT gives the forces and stresses, and our own scripts fit the constants to them. Outside our DFT code they also relax the atoms, and they correct VASP's stress for its cutoff."}, "notes": ["VASP strained the relaxed crystal, in vdW-DF3-opt2."], "values": {"bulk_modulus_in_GPa": 93, "shear_modulus_in_GPa": 60, "Young's_modulus_in_GPa": 148}, "structure": {"cell": {"a": 5.147}, "sites": [["Sr", "4a", 0, 0, 0], ["O", "4b", 0.5, 0.5, 0.5]], "relaxed_in": "vdW-DF3-opt2", "starting_structure": "a measured one from the Crystallography Open Database"}, "notes_on_the_results": {"notes": ["Elastic constants in GPa (atoms relaxed under strains of about 1%): C₁₁ = 186, C₁₂ = 46.1, C₄₄ = 53.9.", "A polycrystal, by Hill's mean: bulk modulus 92.6 GPa, shear modulus 59.8 GPa, Young's modulus 148 GPa, Poisson's ratio 0.23."]}, "run_times": {"this_calculation": ["The learned potential PET-OMat, finite-difference Hessian to precondition DFT's relaxation, 2 runs (2 atoms): 1 s each on 4 vCPUs (AMD EPYC).", "VASP, vdW-DF3-opt2 relaxation in a fixed cell for the elastic constants, 2 runs (2 atoms, 8×8×8 k-mesh, 1 step): 16 to 23 s each on 16 vCPUs (AMD EPYC).", "Together these used 11 vCPU-minutes."]}}